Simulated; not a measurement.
{"formula": "Zn2Mn(PO4)2", "space_group": "P-1", "property": "orbital make-up of the electronic states", "method": {"name": "r²SCAN+U (U = 1.7 eV on Mn), with Löwdin's projections of the states", "program": "our DFT code", "known_error": "In our tests on eleven compounds of Cr to Ni, VASP's U, which acts on other orbitals than our DFT code's, gave the d states 1 to 9 points more of the valence edge, in one made the lowest empty state another band's, and moved the d states' centre up by up to 0.4 eV and the anion's p down by up to 0.6 in the five where those were compared, while another choice of orbitals often changes a share by 10 to 60% of itself."}, "notes": ["Our DFT code projects the states on free atoms' orbitals, made orthogonal by Löwdin's method, and our own script averages over energy, so counts and shares are approximate.", "A shell's centre is the mean energy of the middle 80% of its filled states, over all its element's atoms, and its marks are the means around their 10% and 90% points. Its count includes its share of the bonds, so a formally empty shell has one too.", "What a shell has below the lowest energy that is counted, as in the 2s bands of N, O and F, is left out, so its count can be short.", "In our tests against measurement (in arXiv:1505.05245 and arXiv:2007.11150), r²SCAN put the d states of Zn and Cd 1.6 to 3.2 eV too high.", "Energies are from the valence-band top, and states are counted down to −12 eV, or −17 for Zn 3d. A shell may have gaps between its marks, so its centre is a mean and needn't be a level. Weight in a distant band can pull a mark far out, and the centre too.", "The U lowers the filled states of the shell that it acts on and raises the empty ones, so these figures depend on its size.", "The shares of the highest filled and the lowest empty state are means over any states that are degenerate with them. Those within 0.3 eV can differ, since a flatter band nearby can outweigh that state.", "The remaining notes are on the crystal's structure and ground state.", "In our tests on oxides of divalent Mn or Ni, the gap in r²SCAN with a U was mostly too narrow, by up to 1.8 eV.", "r²SCAN+U can choose the wrong magnetic order, or give one to a crystal that really has none."], "caution": "Some of these results are doubtful; see the notes after them.", "structure": {"cell": {"a": 5.065, "b": 5.165, "c": 6.468, "alpha": 74.22, "beta": 86.49, "gamma": 65.99}, "sites": [["Zn", "2i", 0.2901, 0.2442, 0.3104], ["Mn", "1a", 0, 0, 0], ["P", "2i", 0.349, 0.3757, 0.7754], ["O", "2i", 0.1257, 0.6888, 0.6789], ["O", "2i", 0.2474, 0.2355, 0.9898], ["O", "2i", 0.3541, 0.6176, 0.1879], ["O", "2i", 0.3884, 0.1721, 0.6278]], "relaxed_in": "r²SCAN+U (U = 1.7 eV on Mn)", "starting_structure": "a calculated one from the Open Quantum Materials Database"}, "values": {"filled_shells": {"Zn 3d": {"electrons_per_atom": 10.0, "centre_eV": -5.06, "lower_mark_eV": -6.5, "upper_mark_eV": -3.1}, "Mn 3d": {"electrons_per_atom": 5.1, "centre_eV": -2.83, "lower_mark_eV": -5.1, "upper_mark_eV": -0.8}, "P 3p": {"electrons_per_atom": 1.0, "centre_eV": -6.38, "lower_mark_eV": -7.6, "upper_mark_eV": -3.5}, "O 2p": {"electrons_per_atom": 5.1, "centre_eV": -4.17, "lower_mark_eV": -7.7, "upper_mark_eV": -1.6}}, "shares_within_0.3_eV_of_the_valence_band_top_percent": {"Mn 3d": 50, "O 2p": 43, "Zn 3d": 1, "P 3p": 1, "the rest": 5}, "shares_within_0.3_eV_of_the_conduction_band_bottom_percent": {"Mn 3d": 7, "O 2p": 3, "the rest": 89}, "shares_of_the_highest_filled_state_percent": {"O 2p": 49, "Mn 3d": 44, "Zn 3d": 2, "P 3p": 1, "the rest": 4}, "shares_of_the_lowest_empty_state_percent": {"Mn 3d": 2, "O 2p": 1, "the rest": 97}, "other_spins_edge_below_the_valence_band_top_eV": 1.07, "other_spins_edge_above_the_conduction_band_bottom_eV": 0.06, "top_and_bottom_have_opposite_spins": false}, "ground_state": {"method": "r²SCAN+U", "program": "our DFT code", "energy_above_hull_meV_per_atom": 20, "magnetic_order": "ferromagnetic", "kind_of_order_is_decided_in_this_method": false}, "notes_on_the_results": {"notes": ["The rest of the states lies in shells that aren't named, such as most elements' outer s, or in no orbital, as between the atoms. At the conduction-band bottom it is so large that the named shells are a poor description. Most metals' empty p shells aren't projected on, so their neighbours' counts and shares take in part of that weight.", "The remaining notes are on the crystal's structure and ground state.", "The crystal lies 20 meV per atom above another structure of this formula, one built by analogy with a form of Mg₂MnP₂O₈, in space group P2_1/c.", "The magnetic order is undecided, since the lowest states are too close to rank with confidence.", "The gap depends on the order: in r²SCAN+U and on the same k-points, another state, with opposed spins and no net moment, has a gap that is 0.08 eV wider."]}, "run_times": {"this_property": ["Our DFT code, r²SCAN+U single point with density of states (13 atoms, 144 k-points, 1,296-point k-mesh for the density of states, spin-polarised): 72 s on 16 vCPUs (AMD EPYC)."]}}